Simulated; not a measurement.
{"material": "amorphous Sb₃₀Si₁₀Se₆₀", "family": "selector and phase-change alloys", "design": {"base": "Se", "second": "Si", "second_percent": 10, "third": "Sb", "third_percent": 30, "fourth": null, "fourth_percent": 0}, "nominal_atomic_percent": {"Sb": 30.0, "Se": 60.0, "Si": 10.0}, "method": "One cell of this glass, which learned potentials quenched from the melt and DFT then relaxed. One cell's values scatter about the glass's. The melts were cooled under a load, which was chosen to bring six trial glasses near their measured densities. So fast a quench leaves more disorder than a real glass has, and the composition may really crystallise or unmix. VASP then calculated the cells in r²SCAN+rVV10 at one k-point, without spin. A cell counts as relaxed if no force is over 0.15 eV/Å. A learned potential proposes how the ions follow a strain or a field, and directions in which it slides are pinned. That can leave one cell's modulus a fifth too high. The moduli are Voigt's averages, an upper bound. Neighbours are counted within 0.4 Å of the sum of their covalent radii but not across four-membered rings, and their means are over the atoms. The mean bond length averages each kind of bond's median. The formation energy is from the elements' crystals and molecules, whose runs had their own cutoff and k-meshes, with no correction. The electrons' responses are plain r²SCAN's. The spectrum is of independent electrons on a finer mesh, with the empty bands raised by HSE06's shift. Tauc's line is fitted where α is 100,000 to 400,000 per cm. The index is at 1550 nm, from that spectrum alone. The index leaves out the defects' absorption, below the Tauc gap or under 0.25 eV in r²SCAN. A nearly gapless cell's index can be a fifth from the others'.", "check_against_measurements": {"summary": "Against measurements on chalcogenide films and glasses, this method's mean error, and its root-mean-square error in a change, were: density 3% low and 4% (32 cases, and 1 with no value); Young's modulus 14% low and 20% (32 cases); index 7% high and 11% (18 cases); dielectric constant κ 4% high and 24% (8 cases, and 2 with no value); Tauc gap 22% low and 29% (27 cases). Over amorphous materials of all sorts, they were 1% high and 2% for 50 bond lengths, and 1% high and 13% for 53 coordination numbers. Between like materials the Tauc gap did no better than predicting no change. There were too few cases to judge dielectric constant κ. No formation energy or thermal conductivity was compared.", "properties": {"density": {"bar": "met", "least_change_taken_as_resolved": "10%"}, "Young's modulus": {"bar": "missed, with an error in a change of 20%, against a bar of 13% and 44% for predicting no change", "least_change_taken_as_resolved": "22%"}, "refractive index": {"bar": "missed, with an error in a change of 11%, against a bar of 3.5% and 22% for predicting no change", "least_change_taken_as_resolved": "13%"}, "mean bond length": {"bar": "missed, with an error in a change of 2.7% among films, against a bar of 2% and 22% for predicting no change", "least_change_taken_as_resolved": "4%"}, "mean coordination number": {"bar": "missed, with an error in a change of 13% (15% among films), against a bar of 10% and 69% for predicting no change", "least_change_taken_as_resolved": "17%"}}, "failed": {"Tauc gap, between like materials": "an error in a change of 29%, against a bar of 9% and 24% for predicting no change"}}, "atoms_in_the_cell": {"Sb": 30, "Se": 60, "Si": 10}, "density_g_per_cm3": 4.768, "youngs_modulus_gpa": 21.068, "mean_coordination": 2.58, "mean_bond_length_angstrom": 2.556, "formation_energy_ev_per_atom": -0.256, "static_dielectric_constant": 21.067, "refractive_index": 3.018, "tauc_gap_ev": 1.584, "bulk_modulus_gpa": 15.962, "shear_modulus_gpa": 8.23, "electronic_dielectric_constant": 8.852, "hse06_gap_between_levels_at_gamma_ev": 1.639, "failures": [], "structure_from_the_learned_potential": {"cubic_cell_side_angstrom": 14.497, "positions_angstrom": {"Sb": [[10.062, 11.793, 6.38], [5.619, 7.927, 6.565], [6.43, 6.452, 12.132], [1.704, 2.965, 14.24], [9.661, 10.723, 12.743], [8.851, 4.318, 8.847], [2.112, 0.975, 10.955], [9.254, 5.763, 12.498], [14.02, 13.958, 6.787], [8.065, 14.272, 10.155], [3.423, 13.791, 7.865], [2.091, 10.674, 5.967], [4.993, 0.332, 12.624], [9.004, 5.138, 3.947], [5.944, 2.649, 6.816], [12.961, 9.317, 1.235], [8.506, 9.884, 9.393], [1.674, 8.266, 9.057], [13.573, 8.024, 6.262], [12.137, 7.886, 11.555], [11.532, 2.29, 10.997], [7.541, 1.119, 13.644], [4.427, 1.088, 3.989], [0.938, 3.736, 8.541], [1.388, 11.917, 12.982], [12.197, 1.538, 0.315], [11.306, 1.984, 6.941], [9.938, 2.019, 2.069], [6.351, 8.616, 2.951], [0.272, 11.946, 2.924]], "Se": [[9.06, 13.815, 4.954], [4.605, 5.541, 6.875], [2.291, 8.045, 6.513], [9.053, 11.94, 1.581], [8.936, 3.16, 11.23], [0.802, 14.425, 13.139], [13.855, 7.127, 8.698], [4.206, 11.271, 7.23], [11.783, 0.075, 2.643], [5.848, 6.054, 3.164], [3.784, 9.186, 2.743], [13.238, 5.588, 5.303], [2.573, 12.709, 1.806], [7.638, 12.254, 8.501], [13.984, 2.081, 6.635], [12.862, 5.485, 12.475], [3.587, 2.748, 12.416], [7.586, 13.184, 12.582], [3.603, 2.949, 1.621], [13.896, 11.141, 11.421], [3.063, 2.353, 8.567], [12.947, 6.193, 1.602], [10.512, 8.31, 13.592], [10.754, 10.763, 10.366], [7.418, 9.867, 11.749], [2.015, 6.037, 3.365], [1.863, 13.77, 5.688], [0.061, 3.181, 2.825], [5.591, 0.647, 10.092], [11.111, 0.381, 12.782], [2.806, 11.818, 10.6], [0.115, 10.865, 7.796], [8.001, 6.758, 6.706], [11.125, 3.567, 3.804], [8.912, 4.896, 1.335], [0.016, 8.532, 13.769], [1.852, 5.577, 14.073], [8.151, 10.214, 5.577], [5.64, 11.433, 0.322], [2.89, 2.858, 5.203], [11.415, 4.218, 8.219], [11.246, 0.496, 9.144], [13.514, 11.876, 0.621], [6.581, 0.412, 1.514], [5.828, 12.185, 3.728], [7.079, 8.093, 0.466], [5.929, 4.606, 10.245], [11.082, 8.73, 7.166], [10.016, 6.865, 10.255], [8.317, 1.959, 7.686], [0.113, 14.072, 9.327], [0.236, 2.823, 10.885], [9.985, 7.562, 3.66], [0.384, 9.367, 3.044], [5.746, 4.751, 14.028], [6.567, 2.582, 4.275], [5.449, 0.055, 6.346], [11.59, 11.281, 4.173], [5.279, 8.257, 9.163], [2.557, 5.953, 10.073]], "Si": [[4.306, 11.319, 2.207], [0.72, 11.91, 9.765], [6.889, 12.687, 1.768], [14.315, 5.418, 3.293], [4.616, 6.051, 9.111], [2.238, 3.761, 3.248], [14.209, 6.294, 14.126], [10.28, 12.893, 3.283], [9.382, 8.294, 5.733], [6.867, 5.917, 1.105]]}}, "structure_relaxed_by_dft": {"cubic_cell_side_angstrom": 14.454, "positions_angstrom": {"Sb": [[9.743, 12.027, 6.472], [5.911, 8.198, 6.313], [6.612, 6.577, 12.263], [1.848, 3.054, 14.139], [9.683, 10.688, 12.74], [8.863, 4.359, 8.791], [1.908, 0.983, 10.92], [9.467, 5.886, 12.453], [13.406, 13.732, 6.925], [8.081, 13.945, 10.113], [3.382, 13.698, 7.953], [1.846, 10.849, 6.236], [4.921, 0.292, 12.562], [9.33, 5.3, 3.851], [5.754, 2.776, 6.814], [12.999, 9.271, 1.292], [8.665, 9.585, 9.306], [1.757, 7.972, 9.228], [13.767, 7.736, 6.355], [12.354, 8.085, 11.294], [11.388, 2.307, 11.279], [7.544, 0.931, 13.558], [4.508, 0.878, 4.044], [0.908, 3.765, 8.509], [1.223, 12.085, 13.236], [12.138, 2.222, 14.064], [10.954, 1.936, 6.303], [9.974, 2.235, 1.63], [6.1, 8.417, 3.373], [0.056, 12.069, 3.073]], "Se": [[8.643, 13.858, 4.855], [4.768, 5.758, 6.633], [2.02, 7.856, 6.631], [8.956, 11.664, 1.746], [8.912, 3.396, 11.327], [0.779, 0.187, 13.347], [13.718, 6.724, 8.734], [4.054, 11.106, 7.437], [11.447, 0.158, 2.411], [5.871, 5.84, 3.086], [3.57, 9.187, 3.025], [13.517, 5.312, 5.248], [2.453, 12.701, 1.971], [7.425, 11.984, 8.525], [13.608, 1.687, 6.085], [13.266, 5.766, 12.243], [3.684, 2.688, 12.235], [7.476, 12.96, 12.521], [3.764, 2.815, 1.53], [13.571, 11.437, 11.781], [2.905, 2.14, 8.532], [13.166, 6.163, 1.479], [10.842, 8.394, 13.484], [10.698, 10.865, 10.315], [7.54, 9.649, 11.725], [2.215, 5.899, 3.294], [1.757, 13.598, 5.927], [0.235, 3.075, 2.603], [5.741, 0.703, 10.091], [11.142, 0.198, 12.784], [2.534, 11.834, 10.828], [14.419, 10.615, 8.214], [8.145, 6.846, 6.658], [11.315, 3.622, 3.403], [9.111, 5.297, 1.256], [0.342, 8.721, 13.903], [2.174, 5.678, 13.982], [8.121, 10.162, 5.287], [5.457, 11.349, 0.41], [2.868, 2.671, 5.157], [11.344, 3.908, 7.978], [10.955, 14.323, 7.974], [13.289, 11.902, 0.771], [6.837, 0.315, 1.559], [5.724, 12.155, 3.791], [6.823, 7.972, 0.159], [6.018, 4.574, 9.977], [11.022, 9.196, 7.321], [10.235, 6.918, 10.161], [8.147, 2.078, 7.699], [14.243, 14.079, 9.421], [0.19, 2.956, 10.933], [10.535, 7.623, 3.913], [0.231, 9.504, 3.325], [6.051, 4.529, 13.885], [6.541, 2.486, 4.293], [5.416, 0.075, 6.474], [11.489, 11.608, 4.343], [4.646, 8.15, 9.568], [2.542, 5.495, 9.826]], "Si": [[4.164, 11.254, 2.332], [0.435, 11.954, 10.003], [6.851, 12.501, 1.809], [0.025, 5.291, 3.19], [4.682, 6.007, 8.923], [2.403, 3.611, 3.164], [0.067, 6.476, 14.019], [10.075, 13.044, 3.291], [9.537, 8.46, 5.811], [6.877, 5.908, 1.028]]}}, "run_times": ["melt and quench on a learned NEP in LAMMPS, and an anneal on PET-MAD-S 1.6, 6 runs (100 atoms): 1,024 to 1,737 s each on 4 vCPUs (AMD EPYC).", "r²SCAN+rVV10 relaxation in VASP, 6 runs (100 atoms): 1,079 to 2,286 s each on 16 vCPUs (AMD EPYC, Intel Xeon).", "r²SCAN response to a field in VASP, 4 runs (100 atoms): 1,069 to 3,049 s each on 16 vCPUs (AMD EPYC, Intel Xeon).", "r²SCAN+rVV10 force constants in VASP, with no result: 327 s on 16 vCPUs (AMD EPYC).", "r²SCAN+rVV10 elastic constants in VASP, 6 runs (100 atoms): 741 to 1,236 s each on 16 vCPUs (AMD EPYC, Intel Xeon).", "HSE06 levels in VASP, 4 runs (100 atoms): 178 to 318 s each on 16 vCPUs (AMD EPYC, Intel Xeon).", "r²SCAN optical spectrum in VASP, 4 runs (100 atoms): 430 to 716 s each on 16 vCPUs (AMD EPYC).", "r²SCAN+rVV10 force constants in VASP, 3 runs (100 atoms): 452 to 773 s each on 16 vCPUs (AMD EPYC, Intel Xeon)."]}